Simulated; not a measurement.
{"formula": "YCu2", "space_group": "Imma", "property": "Bader charges", "method": {"name": "r²SCAN, with Bader's analysis of the density", "program": "our DFT code", "known_error": "In our tests on over 100 crystals, our DFT code's and VASP's mean charges of an element differed by 0.01 e in the median, and by about 0.3 e at most, in perchlorates, where our DFT code's match a calculation with all the electrons."}, "notes": ["A Bader charge is not an oxidation state: in a salt it's usually smaller, and in an alloy it also counts how the atoms share the space.", "Our own script averages the atoms' charges, and gives any maximum of the density on a bond between two like atoms of a non-metal or metalloid to those atoms.", "Electrons between the atoms, as in an electride, count as an atom's unless the density has a maximum there."], "caution": "The crystal's structure or ground state is in some doubt; see the notes after the results.", "values": {"mean_charges_e": {"Y": 1.63, "Cu": -0.81}, "mean_basin_volumes_Å3": {"Y": 15.8, "Cu": 18.6}}, "structure": {"cell": {"a": 4.294, "b": 6.83, "c": 7.214}, "sites": [["Y", "4e", 0, 0.25, 0.0446], ["Cu", "8h", 0, 0.0539, 0.6651]], "relaxed_in": "r²SCAN", "starting_structure": "a measured one from the Crystallography Open Database"}, "ground_state": {"method": "r²SCAN", "program": "our DFT code", "energy_above_hull_meV_per_atom": 0, "magnetic_order": "none"}, "notes_on_the_results": {"notes": ["The remaining notes are on the crystal's structure and ground state.", "Learned potentials relaxed some other structures of this formula and put them higher, and DFT didn't calculate them, so one may still be lower."]}, "run_times": {"this_property": ["Our DFT code, r²SCAN single point with Bader charges (6 atoms, 864 k-points): 34 s on 4 vCPUs (AMD EPYC)."]}}